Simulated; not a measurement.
{"formula": "Sr3Ca", "space_group": "C2/m", "property": "electric field gradients and quadrupole couplings", "method": {"name": "r²SCAN", "program": "dft", "known_error": "In our tests on 74 crystals, none a known magnet or with a U, 83 quadrupole couplings lay typically 10% from the measured ones, but small ones can be far off, and in four salts with nearly degenerate d orbitals Fe's Mössbauer splittings were mostly 1.6 to 3 times too large."}, "notes": ["The gradients are for atoms at rest. Vzz is the tensor's principal value of largest size. A coupling is the size of eQVzz/h, for the isotope's tabulated quadrupole moment Q (Stone, IAEA, INDC(NDS)-0833, 2021). A site's number counts its element's sites in the structure's order."], "caution": "Some of these results are doubtful; see the notes after them.", "structure": {"cell": {"a": 14.054, "b": 4.218, "c": 7.282, "beta": 99.65}, "sites": [["Sr", "2a", 0, 0, 0], ["Sr", "4i", 0.2467, 0, 0.7443], ["Ca", "2d", 0, 0.5, 0.5]], "relaxed_in": "r²SCAN", "starting_structure": "a calculated one from the Alexandria database"}, "values": {"sites": {"Sr1": {"Vzz_1e21_V_per_m2": 0.77, "asymmetry": 0.91, "isotope": "87Sr", "quadrupole_coupling_size_MHz": 5.66, "highest_NQR_line_MHz": 0.877}, "Sr2": {"Vzz_1e21_V_per_m2": -0.72, "asymmetry": 0.48, "isotope": "87Sr", "quadrupole_coupling_size_MHz": 5.33, "highest_NQR_line_MHz": 0.872}, "Ca": {"Vzz_1e21_V_per_m2": -0.23, "asymmetry": 0.95, "Vzz_axis": "along a", "isotope": "43Ca", "quadrupole_coupling_size_MHz": 0.228, "highest_NQR_line_MHz": 0.044}}}, "ground_state": {"method": "r²SCAN", "program": "dft", "energy_above_hull_meV_per_atom": 21, "magnetic_order": "antiferromagnetic"}, "notes_on_the_results": {"notes": ["The run for the nuclei lost most of the crystal's weak moments, so its values aren't those of the magnetic state.", "At Ca, a coarser mesh of k-points changes the gradient by 7%.", "At Sr1 and Sr2, a coarser mesh of k-points may change the gradient by up to a quarter, or by 0.04 × 10²¹ V/m² where it is small.", "Where the asymmetry is near 1, Vzz's sign and axis say little.", "The remaining notes are on the crystal's structure and ground state.", "Only some starts reach its moments, and DFT often gives such a metal moments that the real one lacks, so this one's may not be real."]}, "run_times": {"this_property": ["r²SCAN single point with electric field gradients, 2 runs (8 atoms, spin-polarised): 2.0 min (486 k-points) and 5.1 min (968 k-points) on 16 vCPUs (Intel Xeon)."]}}